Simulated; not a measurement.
{"formula": "MgRh2SnO6", "space_group": "R3", "property": "piezoelectric response", "method": {"name": "r²SCAN, from the Berry phases and stresses of strained cells, the Born charges and the vibrations at Γ, at 0 K", "program": "dft", "known_error": "In our tests of r²SCAN on three crystals like wurtzite, d₃₃ was 2 to 20% from the measured one, and a soft crystal's coefficients, or those whose electrons' and atoms' parts largely cancel, can be much further off."}, "notes": ["The coefficients are the independent ones of one domain, in Voigt's notation, with x along a and y in the plane of a and b. e is for a held strain, and d for a free crystal. Both change sign in the inverted crystal.", "The values leave out spin–orbit coupling.", "The remaining notes are on the crystal's structure and ground state.", "In our tests on compounds of Rh, Ir, Pd, Pt or Au with oxygen or a halogen, the gap in r²SCAN was typically 30 to 50% narrower than HSE06's, which may itself be too wide."], "structure": {"cell": {"a": 5.208, "c": 13.91}, "sites": [["Mg", "3a", 0, 0, 0], ["Rh", "3a", 0, 0, 0.2031], ["Rh", "3a", 0, 0, 0.7028], ["Sn", "3a", 0, 0, 0.5009], ["O", "9b", 0.0363, 0.6701, 0.2721], ["O", "9b", 0.0356, 0.3656, 0.7731]], "relaxed_in": "r²SCAN", "starting_structure": "a calculated one from the Alexandria database"}, "values": {"largest_longitudinal_e_C_per_m2": 0.53, "largest_longitudinal_d_pC_per_N": 3.7, "largest_shear_d_pC_per_N": 5.4, "size_of_hydrostatic_d_pC_per_N": 0.2, "largest_longitudinal_g_mV_m_per_N": 31.8, "largest_thickness_coupling_k2_percent": 0.7, "largest_shear_thickness_coupling_k2_percent": 1.8, "largest_clamped_film_e31f_C_per_m2": 0.55, "largest_harvesting_figure_GPa": 2.9, "e_C_per_m2": {"e11": -0.02, "e14": -0.01, "e15": -0.36, "e22": -0.28, "e31": -0.28, "e33": 0.39}, "d_pC_per_N": {"d11": -0.2, "d14": -0.2, "d15": -2.7, "d22": -1.3, "d31": -1.8, "d33": 3.7}, "elastic_constants_GPa": {"C11": 331, "C12": 158, "C13": 157, "C33": 254, "C44": 119, "C14": -17.5, "C15": -2.5}}, "ground_state": {"method": "r²SCAN", "program": "dft", "energy_above_hull_meV_per_atom": 19, "magnetic_order": "none"}, "notes_on_the_results": {"notes": ["The longitudinal e is largest in size along (x, y, z) = (0.00, 0.91, 0.41), at −0.53 C/m². Of that, 0.00 comes from the electrons with the atoms held, and −0.53 from the atoms' shifts.", "A plate's most nearly longitudinal thickness vibration has a coupling k² of up to 0.7%, with the plate's normal along (x, y, z) = (−0.04, 0.93, 0.36). Along it, the static permittivity with the cell held is 11.4, and the stiffness against stretching is 364 GPa. A shear thickness vibration's k² is up to 1.8%, with the normal along (x, y, z) = (0.00, 0.56, 0.83). Its motion is along (x, y, z) = (−0.06, 0.72, −0.69), with an e of 0.38 C/m² in size and a stiffness at zero field of 73.6 GPa. The static permittivity along that normal is 12.3.", "In a film that its substrate holds in the plane, the transverse coefficient e₃₁,f, which is the charge on its faces for a stretch in the plane, is up to 0.55 C/m² in size, with the film's normal along (x, y, z) = (−0.31, 0.77, 0.56). With that normal, e₃₁,f is +0.55 C/m² for a stretch along (x, y, z) = (0.51, −0.36, 0.78), against +0.04 for one across that. Of the +0.55, +0.06 comes from the electrons with the atoms held, and +0.49 from the atoms' shifts. The harvesting figure e₃₁,f²/ε is up to 2.9 GPa, with the normal along (x, y, z) = (−0.31, 0.78, 0.55), where the film's relative permittivity is 11.8.", "In size, the largest longitudinal d is 3.7 pC/N, along c. The largest voltage coefficient g of a plate with electrodes on its faces, which is d over the free crystal's permittivity, both along its normal, is 31.8 mV m/N, along c. The largest shear coefficient of any cut is 5.4 pC/N in size, with the field along (x, y, z) = (0.00, 0.56, 0.83), and the shear in a plane that contains the field. The hydrostatic coefficient, which is the polarisation that an equal pressure on all sides gives, is 0.2 pC/N in size. For a field along the polar axis, in whichever sense gives the larger result, the least of the three principal strain coefficients is −1.8 pC/N."]}, "run_times": {"this_property": ["r²SCAN DFPT Γ-point phonons, permittivity and Born charges with their ground state (10 atoms, 5×5×5 k-mesh, further k-points of its own for the field's response): 23 s on 16 vCPUs (AMD EPYC).", "r²SCAN single point with Berry-phase polarisation (10 atoms, 7×7×7 k-mesh): 37 s on 4 vCPUs (Intel Xeon).", "r²SCAN single point with Berry-phase polarisation, 4 runs (10 atoms, 7×7×7 k-mesh): 7 to 15 s each on 16 vCPUs, summing to 43 s.", "Together these used 20 vCPU-minutes."]}}